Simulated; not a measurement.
{"formula": "La8Sb3Te4Se", "space_group": "R-3m", "property": "optical response and colour of a metal", "method": {"name": "r²SCAN+rVV10", "program": "dft", "known_error": "In our tests on 21 metals, its reflectance near 633 nm missed the measured one by 4 percentage points in the median, but by 19 to 28 in copper, TiN and AuAl₂, and in an earlier test by 38 in VN."}, "notes": ["The spectrum is that of independent particles, without local fields or spin–orbit coupling. The free electrons' damping isn't calculated, but taken as 0.1 eV. The transitions between bands are smeared by 0.1 eV, and their lifetimes, which would smooth peaks and dips, are left out.", "A reflectance is a flat surface's at normal incidence, and the colour is that of its mirror reflection in daylight. They and ε are means over polarisations. The film is free-standing and has that mean ε, and the sunlight is AM1.5G. The sphere is far smaller than the wavelength, and a value for a range is a mean over photon energy.", "r²SCAN+rVV10 misplaces the f levels of La, so the transitions from or to them are unreliable.", "The lowest plasmon is taken as the first energy at which ε₁ rises through zero with an ε₂ under 2, or under 5 if that zero is sharp. The strongest peak of energy loss can lie far higher."], "structure": {"cell": {"a": 9.095, "c": 22.423}, "sites": [["La", "6c", 0, 0, 0.2475], ["La", "18h", 0.1636, 0.8364, 0.5791], ["Sb", "9d", 0.5, 0, 0.5], ["Te", "3a", 0, 0, 0], ["Te", "9e", 0.5, 0, 0], ["Se", "3b", 0, 0, 0.5]], "relaxed_in": "r²SCAN+rVV10", "starting_structure": "a calculated one from the Alexandria database"}, "values": {"unscreened_plasma_energy_of_free_electrons_eV": 3.33, "least_unscreened_plasma_energy_over_polarisations_eV": 3.19, "polarisation_of_plasmon_and_onset": "none, as they are those of the mean ε", "lowest_plasmon_eV": 1.38, "interband_onset_eV": null, "width_of_clear_window_above_plasmon_eV": 0.0, "reflectance_percent": {"450 nm": 30, "550 nm": 26, "633 nm": 24, "650 nm": 23}, "permittivity_at_633_nm": {"ε1": 6.4, "ε2": 4.2}, "interband_ε2": {"0.5 eV": 12, "0.75 eV": 3.1, "1 eV": 1.4, "1.25 eV": 1.1, "1.5 eV": 1.6, "2 eV": 4.3, "3 eV": 7.0, "5 eV": 8.9}, "colour_CIELAB": {"L*": 58, "a*": 0, "b*": -5, "C*": 5}, "sunlight_absorbed_by_an_opaque_piece_percent": 60, "daylight_through_a_10_nm_film_percent": 58, "width_of_hyperbolic_range_eV": 0.0, "absorption_of_a_small_sphere_in_water_um2_per_um3": {"400 to 700 nm": 11, "700 to 1350 nm": 19}, "mean_interband_ε2_from_800_to_2500_nm": 2.8}, "ground_state": {"method": "r²SCAN+rVV10", "program": "dft", "energy_above_hull_meV_per_atom": 10, "magnetic_order": "none"}, "notes_on_the_results": {"notes": ["The free electrons' plasma energy is 3.33 eV (3.4 across c and 3.2 along c). With the transitions between bands, the lowest plasmon lies at 1.38 eV, where the mean ε₁ rises through zero and ε₂, with the free electrons' part, is 1.7.", "Up to 8 eV, the mean ε₂ of the transitions between bands has a local peak of 9.1 at 4.0 eV. It is already over 1 at 0.3 eV, the lowest energy that is looked at, so no onset is given. It is over 1 at the plasmon, so no clear window, in which it would stay under 1, opens there.", "Between 0.5 and 5 eV, a small sphere of it in water absorbs with its most prominent peak at 1.22 eV, where its cross-section for each volume is 77 μm² per μm³ and ε is −3.3 + 1.7i. The sphere's plasmon needs ε₁ near −3.5 and a small ε₂."]}, "run_times": {"this_property": ["r²SCAN+rVV10 single point with independent-particle optics (16 atoms, 5×5×5 k-mesh, 345 bands, k·p interpolation between the k-points): 76 s on 16 vCPUs (AMD EPYC)."]}}